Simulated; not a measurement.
{"material": "R-3m Bi(0001) on Fm-3m Al(110)", "family": "joints between two conductors", "design": {"substrate": "Al", "film": "Bi", "fit": 1}, "method": "One abrupt interface between two stoichiometric slabs in vacuum, at 0 K, with the film strained to the substrate. Each crystal was relaxed beforehand in r²SCAN+rVV10 in VASP. The learned potential PET-MAD ranked its faces and endings, and with D3 chose the arrangement, and but for a ferromagnet set the film's thinning and inner displacements and each slab's far face, which DFT holds as they are. r²SCAN+rVV10 in our DFT code (PAW, 480 eV, dipole correction) relaxed up to 6 Å on each side of the interface, and the same atoms of each slab alone, for up to three pairs of endings. The values are those of the pair with the highest work of separation less what its two cuts cost in the potential.", "check_against_measurements": {"summary": "The works were compared with published values for 30 pairs. The 6 pairs of solid elements, whose values rest on estimated surface energies, were 0.27 J/m² off (root mean square), but the 24 of a metal on a carbide, nitride or boride, mostly measured as liquid drops and then raised by 28% (the median by which the solid metals' calculated surface energies exceed their liquids' measured surface tensions), were 1.3 J/m² too high on average, and their differences hardly beat predicting none (1.15 against 1.26 J/m²). The work functions of 41 faces, nearly all of elements, were 0.31 eV off, and 0.11 eV too low on average. Works between other compounds, and the distance, are unchecked. About a fifth of the library was added after this comparison: most of its magnets, ordered alloys and semimetals, every crystal of over 24 atoms, and those with Pr, Nd or a noble gas.", "properties": {"work of separation": {"bar": "missed, with an error in a change of 1.18 J/m², against a bar of 0.45 and 1.44 for predicting no change", "least_change_taken_as_resolved": "1.45 J/m²"}, "contact potential": {"bar": "missed, with an error in a change of 0.41 eV, against a bar of 0.30 and 0.82 for predicting no change", "least_change_taken_as_resolved": "0.45 eV"}}}, "warnings": ["Nothing tests whether the two crystals would react, or whether this interface could be grown. Other faces, endings or oxygen contents can give very different values."], "substrate": {"formula": "Al", "space_group": "Fm-3m", "lattice_lengths_A": [3.978, 3.978, 3.978], "face": "(110)", "cells_in_the_ending": 1, "outer_planes_before_relaxing": "Al, Al at 1.4 Å, Al at 2.8 Å", "bare_work_function_eV": 4.2}, "film": {"formula": "Bi", "space_group": "R-3m", "lattice_lengths_A": [4.524, 4.524, 12.052], "face": "(0001)", "cells_in_the_ending": 1, "outer_planes_before_relaxing": "Bi, Bi at 1.6 Å", "bare_work_function_eV": 4.1}, "fit": "5 cells of Bi(0001) on 8 of Al(110), with [10-10] along [001], in 89.5 Å² and 102 atoms; the film is strained by +1.5% and −0.5% in the plane and −0.5% along its normal", "values": {"work_of_separation_J_per_m2": 0.75, "shortest_distance_across_A": 3.08, "contact_potential_eV": -0.1}, "standard_errors": {}, "definitions": {"work_of_separation_J_per_m2": "The energy to part the interface into two relaxed slabs, with the film still strained.", "shortest_distance_across_A": "The shortest distance between an atom of the substrate and one of the film.", "contact_potential_eV": "The film's work function less the substrate's, on the bare faces that join."}, "search": ["the learned potential PET-MAD, with D3's dispersion, relaxed 32 placings, and has a work of separation of 0.87 J/m² for this one", "Bi ends, before relaxing and in one cell of its face, in Bi, Bi at 1.6 Å"], "other_endings": [], "bonding": "shortest distance across 3.08 Å (Bi–Al, the film's atom first); contacts within 1.17 times their covalent radii and 0.7 Å of both atoms' shortest: Bi–Al 8.9 per nm² at 3.08–3.14 Å", "structure": {"cell_A": [[0.0, 7.956, 0.0], [-11.251, -3.978, 0.0], [0.0, 0.0, 38.4]], "symbols": "Al Al Al Al Al Al Al Al Al Al Al Al Al Al Al Al Al Al Al Al Al Al Al Al Al Al Al Al Al Al Al Al Al Al Al Al Al Al Al Al Al Al Al Al Al Al Al Al Al Al Al Al Al Al Al Al Al Al Al Al Al Al Al Al Al Al Al Al Al Al Al Al Bi Bi Bi Bi Bi Bi Bi Bi Bi Bi Bi Bi Bi Bi Bi Bi Bi Bi Bi Bi Bi Bi Bi Bi Bi Bi Bi Bi Bi Bi", "substrate_atoms": 72, "positions_from_the_learned_potential_A": [[-8.44, 0.0, 7.63], [-7.03, 1.99, 8.95], [-8.44, 3.98, 10.42], [-7.03, 1.99, 11.79], [-8.44, 0.0, 13.23], [-7.03, 1.99, 14.63], [-8.44, 0.0, 16.02], [-7.03, 2.0, 17.43], [-8.43, 0.02, 18.8], [-8.44, 3.98, 7.63], [-7.03, -1.99, 8.95], [-8.44, -0.0, 10.42], [-7.03, -1.99, 11.79], [-8.44, 3.98, 13.23], [-7.03, -1.99, 14.65], [-8.44, 3.98, 16.02], [-7.04, -1.98, 17.49], [-8.46, 3.99, 18.8], [-5.63, 0.0, 7.63], [-4.22, 1.99, 8.95], [-5.62, 3.98, 10.42], [-4.22, 1.99, 11.79], [-5.63, -0.0, 13.23], [-4.22, 1.99, 14.65], [-5.63, -0.01, 16.02], [-4.24, 1.99, 17.47], [-5.64, 0.0, 18.8], [-5.63, 3.98, 7.63], [-4.22, 5.97, 8.95], [-5.62, -0.0, 10.42], [-4.22, 5.96, 11.79], [-5.63, 3.98, 13.23], [-4.22, 5.97, 14.64], [-5.63, 3.99, 16.02], [-4.21, 5.97, 17.47], [-5.62, 3.98, 18.81], [-2.81, 0.0, 7.63], [-1.41, 1.99, 8.95], [-2.81, 3.98, 10.42], [-1.41, 1.99, 11.79], [-2.81, -0.0, 13.23], [-1.41, 1.99, 14.65], [-2.81, 0.01, 16.02], [-1.4, 1.99, 17.47], [-2.82, 0.02, 18.81], [-2.81, 3.98, 7.63], [-1.41, 5.97, 8.95], [-2.81, -0.0, 10.42], [-1.41, 5.96, 11.79], [-2.81, 3.98, 13.23], [-1.41, 5.97, 14.64], [-2.81, 3.97, 16.02], [-1.43, 5.97, 17.47], [-2.82, 3.95, 18.8], [-0.0, 0.0, 7.63], [-9.85, -1.99, 8.95], [-11.25, -0.0, 10.42], [-9.84, -1.99, 11.79], [-11.25, -3.98, 13.23], [-9.85, -1.99, 14.63], [-0.0, 7.95, 16.02], [-9.85, -1.98, 17.43], [-0.0, 7.95, 18.8], [-0.0, 3.98, 7.63], [-9.85, 1.99, 8.95], [-11.25, 3.98, 10.42], [-9.84, 1.99, 11.79], [-11.25, -0.0, 13.23], [-9.84, 1.99, 14.65], [-0.0, 3.99, 16.02], [-9.85, 1.99, 17.49], [-0.01, 3.99, 18.81], [-2.79, -0.75, 30.77], [-5.04, 0.59, 29.18], [-5.04, 5.92, 26.65], [-2.79, -0.7, 25.02], [-7.33, 4.69, 22.73], [-5.09, 5.97, 21.08], [-7.29, -0.75, 30.77], [-9.54, 0.59, 29.18], [-9.54, -2.03, 26.65], [-7.29, -0.71, 25.05], [-0.49, 0.71, 22.74], [-9.53, -1.92, 20.96], [-5.04, 3.23, 30.77], [-7.29, 4.57, 29.18], [-7.29, 1.95, 26.65], [-5.04, 3.28, 25.03], [-9.47, 0.72, 22.73], [-7.28, 2.06, 20.95], [-0.54, 3.23, 30.77], [-2.79, 4.57, 29.18], [-2.79, 1.95, 26.65], [-0.54, 3.28, 25.03], [-5.07, 0.71, 22.75], [-2.78, 1.94, 21.12], [-9.54, 3.23, 30.77], [-0.54, 0.59, 29.18], [-0.54, 5.92, 26.65], [-9.54, 3.27, 25.05], [-2.78, 4.68, 22.71], [-0.48, 5.97, 21.09]], "relaxed_positions_A": [[-8.44, 0.0, 7.63], [-7.03, 1.99, 8.95], [-8.44, 3.98, 10.42], [-7.03, 1.99, 11.79], [-8.44, 0.0, 13.23], [-7.04, 1.99, 14.67], [-8.43, -0.0, 16.06], [-7.03, 2.0, 17.51], [-8.43, 0.01, 18.91], [-8.44, 3.98, 7.63], [-7.03, -1.99, 8.95], [-8.44, -0.0, 10.42], [-7.03, -1.99, 11.79], [-8.44, 3.98, 13.23], [-7.03, -1.99, 14.68], [-8.45, 3.98, 16.07], [-7.04, -2.0, 17.58], [-8.46, 3.98, 18.91], [-5.63, 0.0, 7.63], [-4.22, 1.99, 8.95], [-5.62, 3.98, 10.42], [-4.22, 1.99, 11.79], [-5.63, 0.0, 13.23], [-4.22, 1.99, 14.67], [-5.63, -0.01, 16.07], [-4.23, 1.98, 17.55], [-5.63, -0.01, 18.9], [-5.63, 3.98, 7.63], [-4.22, 5.97, 8.95], [-5.62, -0.0, 10.42], [-4.22, 5.96, 11.79], [-5.63, 3.98, 13.23], [-4.22, 5.97, 14.67], [-5.63, 3.98, 16.06], [-4.21, 5.96, 17.53], [-5.63, 3.97, 18.92], [-2.81, 0.0, 7.63], [-1.41, 1.99, 8.95], [-2.81, 3.98, 10.42], [-1.41, 1.99, 11.79], [-2.81, 0.0, 13.23], [-1.41, 1.99, 14.67], [-2.82, 0.0, 16.06], [-1.4, 1.98, 17.54], [-2.82, -0.01, 18.91], [-2.81, 3.98, 7.63], [-1.41, 5.97, 8.95], [-2.81, -0.0, 10.42], [-1.41, 5.96, 11.79], [-2.81, 3.98, 13.23], [-1.41, 5.96, 14.67], [-2.81, 3.97, 16.06], [-1.42, 5.96, 17.54], [-2.82, 3.94, 18.89], [-0.0, 0.0, 7.63], [-9.85, -1.99, 8.95], [-11.25, -0.0, 10.42], [-9.84, -1.99, 11.79], [-11.25, -3.98, 13.23], [-9.85, -1.99, 14.67], [0.0, 7.95, 16.06], [-9.85, -1.98, 17.51], [-0.01, 7.94, 18.89], [-0.0, 3.98, 7.63], [-9.85, 1.99, 8.95], [-11.25, 3.98, 10.42], [-9.84, 1.99, 11.79], [-11.25, 0.0, 13.23], [-9.85, 1.99, 14.68], [-0.01, 3.98, 16.07], [-9.85, 1.97, 17.57], [-0.01, 3.96, 18.92], [-2.77, -0.71, 30.92], [-5.02, 0.64, 29.33], [-5.02, 5.97, 26.79], [-2.78, -0.65, 25.16], [-7.33, 4.71, 22.85], [-5.06, 6.0, 21.23], [-7.27, -0.71, 30.92], [-9.52, 0.64, 29.33], [-9.52, -1.99, 26.79], [-7.27, -0.66, 25.19], [-0.49, 0.71, 22.88], [-9.56, -1.89, 21.14], [-5.02, 3.27, 30.92], [-7.27, 4.62, 29.33], [-7.27, 1.99, 26.79], [-5.03, 3.32, 25.17], [-9.49, 0.73, 22.85], [-7.29, 2.1, 21.13], [-0.52, 3.27, 30.92], [-2.77, 4.62, 29.33], [-2.77, 1.99, 26.79], [-0.52, 3.33, 25.16], [-5.08, 0.71, 22.87], [-2.79, 1.98, 21.27], [-9.52, 3.27, 30.92], [-0.52, 0.64, 29.33], [-0.52, 5.97, 26.79], [-9.52, 3.32, 25.18], [-2.78, 4.68, 22.88], [-0.52, 5.99, 21.24]], "largest_force_eV_per_A": 0.02}, "run_times": ["structure search with the learned potential PET-MAD and D3 (102 atoms): 138 s on 16 vCPUs (AMD EPYC).", "r²SCAN+rVV10 relaxation of a slab in our DFT code, 3 runs (30 to 102 atoms): 42 to 105 s each on 16 vCPUs (AMD EPYC).", "r²SCAN+rVV10 single point of a slab in our DFT code, 3 runs (30 to 102 atoms): 17 to 100 s each on 16 vCPUs (AMD EPYC)."]}